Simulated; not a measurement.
{"formula": "Sm5Tb3N8", "space_group": "R-3m", "property": "band gap", "method": {"name": "HSE06, without phonons or spin–orbit coupling", "program": "our DFT code", "known_error": "In our tests on six semiconductors with 4f electrons in the core, HSE06's gap was narrower than the measured one, mostly an edge of absorption, by 0.35 eV on average and by up to 0.6."}, "notes": ["Real 4f levels can lie within the gap, and absorb light below it.", "The remaining notes are on the crystal's structure and ground state.", "Sm and Tb are calculated as trivalent, with their 4f electrons held in the core, so those moments and levels are left out. Their PAW files are pslibrary's, regenerated with an added f projector that was set by agreement with VASP.", "Sm's empty 4f level may really lie below the conduction band, and narrow the gap."], "structure": {"cell": {"a": 7.08, "c": 17.346}, "sites": [["Sm", "3a", 0, 0, 0], ["Sm", "3b", 0, 0, 0.5], ["Sm", "9d", 0.5, 0, 0.5], ["Tb", "9e", 0.5, 0, 0], ["N", "6c", 0, 0, 0.2518], ["N", "18h", 0.1654, 0.8346, 0.5846]], "relaxed_in": "r²SCAN", "starting_structure": "a calculated one from the Alexandria database"}, "values": {"band_gap_eV": 0.69, "gap_type": "direct", "valence_top_at": "Γ", "conduction_bottom_at": "Γ", "least_direct_gap_eV": 0.69}, "ground_state": {"method": "r²SCAN", "program": "our DFT code", "energy_above_hull_meV_per_atom": 6, "band_gap_eV": 0.22, "magnetic_order_without_4f_moments": "none"}, "run_times": {"this_property": ["Our DFT code, HSE06 single point (16 atoms, 4×4×4 k-mesh): 2.0 min on 16 vCPUs (Intel Xeon).", "Our DFT code, HSE06 single point with band energies (16 atoms, 4×4×4 k-mesh, bands at 3 k-points): 5.6 min on 16 vCPUs (Intel Xeon).", "Together these used 2.0 vCPU-hours."]}}